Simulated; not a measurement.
{"material": "amorphous SiO₂/largely crystalline HfO₂ with an oxide layer of 75% Li and 25% Na", "family": "dipole layers between amorphous silica and largely crystalline hafnia", "design": {"dopant": "Li", "codopant": "Na", "share": 25}, "added_cations_1e14_per_cm2": {"Li": 5.44, "Na": 1.81}, "method": "Learned potentials made this structure. NEP89 quenched the two films, and PET-MAD relaxed them, and then, with every mass set to 25 u, melted the middle of the stack at 5000 K, held it at 3200 K for 4.5 ps, cooled it to 1400 K in 9 ps and then to 100 K, and relaxed it. r²SCAN at 500 eV (PAW, Γ point, dipole correction) then relaxed it for up to 12 steps, towards 0.12 eV/Å. Atoms tagged 0 stayed where the potentials put them, and those tagged 2 moved as one body. The undoped stacks' and crystalline oxides' values were calculated beforehand in the DFT code, with the same PAW files. A threshold shift is the vacuum step of a blank, which is the same stack with a layer of HfO₂, less this stack's.", "check_against_measurements": "This method missed its check: for six elements, differences between mean shifts were 0.32 V off, where 0.25 was allowed and predicting no change gives 0.44. That supports a large change's direction, and not its size. The other quantities are unchecked. No measured shift was compared for Li. No measured shift was compared for Na.", "limits": "There is no silicon channel, gate metal or fixed charge, and the layer was put at the interface by hand. The potentials have no explicit long-range electrostatics. PET-MAD's energies favour large dipoles more than r²SCAN's do, so it probably exaggerates differences between layers. The slab's free faces can set its gap. The melt's height is fixed by an assumed volume for each oxide, which the added thickness mostly repeats.", "note": "This is one small glass. Its step scatters from glass to glass by 0.6 to 1.2 V, depending on the layer, so only the mean of many is a prediction. A state's shares are as the DFT code divides it among the atoms, and another division would give other shares.", "zero_of_the_shifts": "The blank only adds HfO₂ to HfO₂, which should shift nothing, yet its vacuum step lies 0.26 ± 0.05 V from that of the stack with no layer, for an unknown cause. So the zero of these shifts is unsure by about that much, and those from the blank were mostly more negative than the measured ones.", "threshold_shift_of_all_cells_V": {"mean": -1.028, "standard_error": 0.078, "cells": 127, "mean_from_the_stack_with_no_layer": -0.762}, "r2SCAN": {"vacuum_step_hafnia_less_silica_eV": 0.266, "slab_gap_eV": 3.818, "highest_filled_state_shares": {"O": 0.95, "Si": 0.0, "Hf": 0.05, "Li": 0.0, "Na": 0.0}, "lowest_empty_state_shares": {"O": 0.68, "Si": 0.22, "Hf": 0.01, "Li": 0.03, "Na": 0.06}, "threshold_shift_V": -1.282, "largest_force_left_eV_per_angstrom": 0.105, "dopants": {"Li": {"effective_coordination_number": 3.38, "oxygen_bond_angstrom": 1.988, "share_of_its_oxygens_on_Si": 0.71, "share_of_its_oxygens_on_Hf": 0.65}, "Na": {"effective_coordination_number": 3.94, "oxygen_bond_angstrom": 2.403, "share_of_its_oxygens_on_Si": 0.78, "share_of_its_oxygens_on_Hf": 0.56}}, "Si_O_Si_bridges": 40, "oxygens_on_one_Si": 16, "O_O_bonds": 0}, "structure_from_the_learned_potentials": {"cell_angstrom": [10.5, 10.5, 28.0], "elements": "O Si O O O Si Si Si Si O O Si O O O O Si O O O O O O Si O Si O O O O O Si O O O O Si O O Si O O Si O Si Si O O O Si Si Si Si O Si Si O Si O O O Si Si O O O O O O O O O O Hf O O O Hf Hf Hf O O O Hf O O O O Hf Hf Hf Hf O Hf Hf O O O O O Hf Hf O O O Hf Hf Hf O O O O O O O Hf O O O O O O O Hf O O Hf Hf Hf O O Hf O O O O Hf O O O O O O Hf Li Li O O Li Li Li O Na O Na Li", "tags": "100111011111110000011000110101110111101010111000010100011101000001110001222211122121211111112122112221212221222211121112211212122111221122112212111111111111", "positions_angstrom": [[5.363, 8.961, 12.434], [4.524, 10.298, 6.012], [1.972, 4.996, 6.558], [3.239, 10.368, 10.129], [0.816, 4.387, 9.984], [2.408, 3.004, 12.625], [3.104, 3.962, 7.129], [1.839, 9.852, 10.932], [6.222, 9.386, 11.162], [9.797, 9.534, 11.922], [9.337, 7.617, 13.292], [0.426, 0.357, 15.978], [5.168, 8.141, 14.908], [7.406, 2.577, 10.105], [4.598, 0.019, 7.65], [3.506, 0.895, 5.349], [0.924, 6.164, 7.024], [7.426, 4.479, 6.406], [9.435, 8.549, 8.722], [1.446, 6.188, 13.017], [6.399, 0.5, 11.291], [1.912, 10.171, 6.954], [0.801, 6.593, 8.593], [9.848, 1.529, 6.357], [0.874, 0.717, 10.995], [9.0, 8.12, 11.834], [3.828, 8.836, 5.788], [8.843, 1.507, 12.058], [4.62, 3.964, 6.462], [3.321, 4.323, 13.086], [3.021, 5.664, 10.859], [0.094, 7.724, 9.48], [3.237, 8.404, 8.307], [3.251, 1.724, 13.074], [6.754, 6.841, 13.215], [4.106, 6.796, 12.889], [3.867, 8.313, 15.869], [7.57, 10.186, 7.606], [6.636, 2.822, 12.625], [2.565, 8.672, 6.833], [1.744, 1.319, 16.116], [9.697, 3.078, 6.763], [7.293, 1.852, 11.539], [7.579, 8.504, 11.14], [5.375, 7.639, 13.405], [2.15, 1.126, 6.232], [9.974, 0.565, 7.67], [9.91, 5.659, 6.64], [6.497, 2.114, 6.993], [2.367, 4.362, 10.027], [7.138, 0.727, 6.422], [9.789, 0.475, 11.223], [8.919, 4.444, 7.112], [8.658, 4.427, 8.73], [4.135, 9.626, 8.935], [7.366, 4.13, 9.66], [5.426, 9.039, 9.752], [2.936, 5.796, 12.505], [6.092, 4.233, 8.608], [2.503, 8.182, 14.996], [2.488, 2.455, 7.128], [8.942, 10.105, 8.488], [6.124, 3.7, 7.064], [1.508, 7.546, 6.35], [8.492, 1.073, 5.577], [7.163, 5.082, 10.931], [8.862, 0.316, 9.909], [9.836, 7.111, 10.799], [3.309, 4.565, 8.594], [6.03, 0.002, 5.476], [0.724, 1.404, 5.5], [2.796, 3.035, 10.95], [3.686, 2.691, 20.833], [5.436, 3.807, 21.114], [0.189, 5.218, 20.632], [5.429, 5.178, 22.583], [1.989, 9.121, 19.037], [8.531, 2.704, 17.203], [7.211, 6.422, 18.526], [7.188, 1.224, 22.224], [7.186, 10.468, 20.642], [8.958, 4.727, 13.752], [1.934, 10.428, 22.596], [5.742, 3.907, 16.133], [7.183, 7.942, 20.824], [5.356, 9.495, 19.035], [0.347, 10.131, 14.514], [5.72, 4.723, 14.388], [0.869, 8.3, 13.882], [3.569, 10.256, 18.471], [0.096, 4.973, 18.326], [0.401, 4.858, 14.704], [3.674, 5.218, 20.632], [7.154, 4.859, 13.026], [8.939, 3.806, 21.117], [8.932, 5.181, 22.584], [1.899, 4.055, 18.794], [9.682, 1.373, 16.234], [8.941, 10.429, 22.594], [5.436, 10.429, 22.597], [5.433, 9.059, 21.124], [3.548, 5.894, 18.528], [3.683, 10.467, 20.64], [3.917, 9.773, 16.545], [0.188, 2.691, 20.835], [3.679, 6.469, 22.218], [1.936, 3.809, 21.12], [2.757, 2.955, 16.98], [0.187, 10.469, 20.636], [0.182, 7.943, 20.828], [5.44, 2.371, 22.643], [1.928, 7.622, 22.647], [9.366, 6.61, 18.481], [7.314, 2.821, 15.664], [7.402, 1.201, 17.887], [3.687, 1.222, 22.224], [4.258, 2.587, 15.67], [5.322, 6.508, 19.071], [7.086, 4.835, 17.384], [1.938, 2.371, 22.651], [5.434, 7.619, 22.646], [0.332, 9.559, 16.971], [1.967, 4.573, 15.897], [7.181, 6.472, 22.213], [9.125, 3.699, 18.966], [7.178, 5.217, 20.628], [7.235, 9.873, 18.463], [8.934, 9.059, 21.12], [0.188, 1.22, 22.224], [9.962, 4.21, 16.504], [0.936, 3.343, 13.212], [0.216, 8.274, 18.424], [7.19, 2.692, 20.83], [8.929, 7.621, 22.644], [9.016, 9.21, 19.084], [1.459, 6.606, 18.173], [1.932, 9.059, 21.121], [3.681, 7.942, 20.833], [3.39, 1.626, 18.328], [4.29, 4.319, 17.617], [1.932, 5.179, 22.594], [8.937, 2.372, 22.65], [0.202, 6.78, 15.258], [0.182, 6.473, 22.217], [0.027, 5.245, 11.4], [4.702, 3.008, 13.742], [3.753, 7.094, 16.916], [7.182, 8.102, 17.477], [3.861, 1.392, 11.31], [3.272, 0.982, 14.892], [1.941, 6.62, 16.207], [1.176, 8.836, 9.866], [9.077, 2.208, 14.164], [2.018, 9.102, 12.315], [4.837, 6.203, 9.53], [8.753, 6.946, 14.896]]}, "structure_after_r2SCAN": {"cell_angstrom": [10.5, 10.5, 28.0], "elements": "O Si O O O Si Si Si Si O O Si O O O O Si O O O O O O Si O Si O O O O O Si O O O O Si O O Si O O Si O Si Si O O O Si Si Si Si O Si Si O Si O O O Si Si O O O O O O O O O O Hf O O O Hf Hf Hf O O O Hf O O O O Hf Hf Hf Hf O Hf Hf O O O O O Hf Hf O O O Hf Hf Hf O O O O O O O Hf O O O O O O O Hf O O Hf Hf Hf O O Hf O O O O Hf O O O O O O Hf Li Li O O Li Li Li O Na O Na Li", "tags": "100111011111110000011000110101110111101010111000010100011101000001110001222211122121211111112122112221212221222211121112211212122111221122112212111111111111", "positions_angstrom": [[5.474, 8.904, 12.434], [4.524, 10.298, 6.012], [1.972, 4.996, 6.558], [3.252, 10.371, 10.117], [0.894, 4.449, 10.103], [2.584, 2.916, 12.622], [3.104, 3.962, 7.129], [1.86, 9.838, 10.923], [6.296, 9.372, 11.15], [9.786, 9.591, 11.96], [9.541, 7.629, 13.329], [0.748, 0.229, 15.993], [5.472, 7.992, 14.882], [7.402, 2.548, 10.075], [4.598, 0.019, 7.65], [3.506, 0.895, 5.349], [0.924, 6.164, 7.024], [7.426, 4.479, 6.406], [9.435, 8.549, 8.722], [1.656, 6.107, 13.01], [6.453, 0.488, 11.311], [1.912, 10.171, 6.954], [0.801, 6.593, 8.593], [9.848, 1.529, 6.357], [0.916, 0.712, 11.003], [9.076, 8.136, 11.897], [3.828, 8.836, 5.788], [8.902, 1.562, 12.026], [4.62, 3.964, 6.462], [3.515, 4.227, 13.08], [3.196, 5.6, 10.871], [0.101, 7.732, 9.484], [3.237, 8.404, 8.307], [3.439, 1.627, 13.012], [6.997, 6.809, 13.084], [4.354, 6.674, 12.857], [4.166, 8.163, 15.836], [7.57, 10.186, 7.606], [6.686, 2.832, 12.601], [2.565, 8.672, 6.833], [2.064, 1.195, 16.112], [9.697, 3.078, 6.763], [7.338, 1.849, 11.529], [7.667, 8.513, 11.125], [5.602, 7.557, 13.357], [2.15, 1.126, 6.232], [9.974, 0.565, 7.67], [9.91, 5.659, 6.64], [6.497, 2.114, 6.993], [2.444, 4.35, 10.058], [7.138, 0.727, 6.422], [9.825, 0.492, 11.212], [8.919, 4.444, 7.112], [8.658, 4.427, 8.73], [4.135, 9.626, 8.935], [7.372, 4.104, 9.652], [5.452, 9.066, 9.751], [3.145, 5.709, 12.512], [6.092, 4.233, 8.608], [2.811, 8.014, 14.946], [2.488, 2.455, 7.128], [8.942, 10.105, 8.488], [6.124, 3.7, 7.064], [1.508, 7.546, 6.35], [8.492, 1.073, 5.577], [7.164, 5.058, 10.91], [8.894, 0.33, 9.901], [9.898, 7.137, 10.833], [3.309, 4.565, 8.594], [6.03, 0.002, 5.476], [0.724, 1.404, 5.5], [2.885, 2.992, 10.932], [4.095, 2.46, 20.778], [5.845, 3.577, 21.06], [0.598, 4.987, 20.578], [5.838, 4.948, 22.529], [2.398, 8.918, 18.979], [8.797, 2.552, 17.199], [7.621, 6.181, 18.517], [7.598, 0.994, 22.169], [7.596, 10.237, 20.587], [9.19, 4.72, 13.698], [2.344, 10.197, 22.541], [6.069, 3.736, 16.09], [7.592, 7.711, 20.77], [5.755, 9.282, 18.967], [0.648, 10.033, 14.518], [6.02, 4.729, 14.439], [1.112, 8.183, 13.928], [3.972, 10.075, 18.438], [0.487, 4.767, 18.283], [0.637, 4.728, 14.752], [4.083, 4.988, 20.578], [7.37, 4.819, 13.011], [9.349, 3.575, 21.063], [9.342, 4.95, 22.53], [2.268, 3.816, 18.759], [9.996, 1.218, 16.267], [9.35, 10.198, 22.539], [5.846, 10.198, 22.543], [5.843, 8.828, 21.07], [3.942, 5.737, 18.513], [4.092, 10.236, 20.586], [4.217, 9.629, 16.49], [0.598, 2.46, 20.78], [4.089, 6.239, 22.163], [2.346, 3.578, 21.066], [3.105, 2.787, 16.976], [0.597, 10.238, 20.582], [0.591, 7.712, 20.773], [5.849, 2.14, 22.589], [2.338, 7.391, 22.593], [9.756, 6.389, 18.482], [7.619, 2.639, 15.594], [7.709, 1.008, 17.86], [4.097, 0.991, 22.169], [4.562, 2.472, 15.581], [5.725, 6.328, 19.025], [7.444, 4.524, 17.436], [2.348, 2.14, 22.596], [5.843, 7.388, 22.591], [0.715, 9.404, 16.95], [2.21, 4.443, 15.943], [7.59, 6.241, 22.159], [9.53, 3.481, 18.931], [7.588, 4.986, 20.574], [7.632, 9.657, 18.405], [9.343, 8.828, 21.066], [0.597, 0.989, 22.17], [10.202, 4.052, 16.456], [1.139, 3.228, 13.277], [0.612, 8.084, 18.39], [7.599, 2.461, 20.776], [9.339, 7.39, 22.59], [9.412, 9.0, 19.03], [1.843, 6.402, 18.184], [2.341, 8.828, 21.066], [4.091, 7.711, 20.779], [3.837, 1.451, 18.255], [4.641, 4.166, 17.573], [2.342, 4.948, 22.54], [9.347, 2.141, 22.596], [0.463, 6.663, 15.291], [0.591, 6.242, 22.163], [0.209, 5.35, 11.561], [4.93, 2.944, 13.682], [4.081, 6.955, 16.894], [7.602, 7.847, 17.437], [3.999, 1.354, 11.245], [3.576, 0.875, 14.852], [2.282, 6.434, 16.201], [1.172, 8.87, 9.828], [9.377, 2.062, 14.171], [2.07, 9.017, 12.258], [5.058, 6.121, 9.717], [9.03, 6.851, 14.92]]}, "run_times": ["melt and quench of 2 cells with the learned potential PET-MAD, 64 runs (156 atoms): 2,222 to 4,991 s each on 4 vCPUs (AMD EPYC, Intel Xeon).", "r²SCAN relaxation, 127 runs (156 atoms): 95 to 758 s each on 16 vCPUs (AMD EPYC, Intel Xeon).", "HSE06 single point, 4 runs (156 atoms): 324 to 595 s each on 16 vCPUs (AMD EPYC, Intel Xeon)."]}